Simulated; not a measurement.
{"material": "amorphous SiO₂/largely crystalline HfO₂ with an oxide layer of 75% La and 25% P", "family": "dipole layers between amorphous silica and largely crystalline hafnia", "design": {"dopant": "La", "codopant": "P", "share": 25}, "added_cations_1e14_per_cm2": {"La": 5.44, "P": 1.81}, "method": "Learned potentials made this structure. NEP89 quenched the two films, and PET-MAD relaxed them, and then, with every mass set to 25 u, melted the middle of the stack at 5000 K, held it at 3200 K for 4.5 ps, cooled it to 1400 K in 9 ps and then to 100 K, and relaxed it. r²SCAN at 500 eV (PAW, Γ point, dipole correction) then relaxed it for up to 12 steps, towards 0.12 eV/Å. Atoms tagged 0 stayed where the potentials put them, and those tagged 2 moved as one body. The undoped stacks' and crystalline oxides' values were calculated beforehand in the DFT code, with the same PAW files. A threshold shift is the vacuum step of a blank, which is the same stack with a layer of HfO₂, less this stack's. In trials with P alone, no chain of bonds joined the silica to the hafnia in 3 of 16 cells. The shift of such a cell is that of two separate faces with the oxide between them, and not of a bonded gate stack.", "check_against_measurements": "This method missed its check: for six elements, differences between mean shifts were 0.32 V off, where 0.25 was allowed and predicting no change gives 0.44. That supports a large change's direction, and not its size. The other quantities are unchecked. No measured shift was compared for P.", "limits": "There is no silicon channel, gate metal or fixed charge, and the layer was put at the interface by hand. The potentials have no explicit long-range electrostatics. PET-MAD's energies favour large dipoles more than r²SCAN's do, so it probably exaggerates differences between layers. The slab's free faces can set its gap. The melt's height is fixed by an assumed volume for each oxide, which the added thickness mostly repeats.", "note": "This is one small glass. Its step scatters from glass to glass by 0.6 to 1.2 V, depending on the layer, so only the mean of many is a prediction. A state's shares are as the DFT code divides it among the atoms, and another division would give other shares.", "zero_of_the_shifts": "The blank only adds HfO₂ to HfO₂, which should shift nothing, yet its vacuum step lies 0.26 ± 0.05 V from that of the stack with no layer, for an unknown cause. So the zero of these shifts is unsure by about that much, and those from the blank were mostly more negative than the measured ones.", "threshold_shift_of_all_cells_V": {"mean": -0.515, "standard_error": 0.074, "cells": 128, "mean_from_the_stack_with_no_layer": -0.25}, "r2SCAN": {"vacuum_step_hafnia_less_silica_eV": -1.023, "slab_gap_eV": 3.991, "highest_filled_state_shares": {"Si": 0.0, "O": 0.95, "Hf": 0.05, "P": 0.0, "La": 0.0}, "lowest_empty_state_shares": {"Si": 0.02, "O": 0.45, "Hf": 0.49, "P": 0.0, "La": 0.04}, "threshold_shift_V": -1.282, "largest_force_left_eV_per_angstrom": 0.092, "dopants": {"La": {"effective_coordination_number": 5.27, "oxygen_bond_angstrom": 2.392, "share_of_its_oxygens_on_Si": 0.35, "share_of_its_oxygens_on_Hf": 0.52}, "P": {"effective_coordination_number": 3.98, "oxygen_bond_angstrom": 1.541, "share_of_its_oxygens_on_Si": 0.12, "share_of_its_oxygens_on_Hf": 0.25}}, "Si_O_Si_bridges": 43, "oxygens_on_one_Si": 10, "O_O_bonds": 0}, "structure_from_the_learned_potentials": {"cell_angstrom": [10.5, 10.5, 30.0], "elements": "Si O Si Si Si O O Si O O Si O O O O O Si O Si O O O O Si O Si Si O O O O Si O O O Si Si Si O O O Si Si Si Si O Si O O O O O O Si O O Si O O O O O O O O O Si O O Si O O Hf Hf O O O O Hf O Hf O O O O O O O Hf O O O O Hf Hf O O O Hf Hf O O Hf Hf O O O Hf O O O O O O O Hf Hf O Hf O O O O O O O O Hf O Hf O Hf Hf O O Hf O Hf O Hf O Hf Hf O O P O O La O O La La La O P O O La O La O O O O O", "tags": "0001010000011000011101010110001101000011101101101010110000110100111010112122212111221112112122221221222122112211222122111122111212112112212211111111111111111111111111", "positions_angstrom": [[4.517, 4.554, 6.308], [3.075, 4.313, 7.002], [4.161, 9.939, 6.326], [5.61, 6.981, 17.163], [8.043, 7.101, 6.391], [5.982, 5.303, 12.172], [4.951, 3.144, 5.652], [3.866, 0.668, 8.806], [1.1, 3.578, 8.668], [8.564, 9.489, 8.757], [5.426, 1.963, 6.669], [8.479, 0.876, 10.754], [9.738, 2.147, 12.644], [9.339, 2.092, 8.397], [1.422, 2.11, 6.561], [8.844, 5.83, 5.795], [1.598, 0.598, 7.142], [10.438, 9.771, 16.36], [4.379, 10.066, 11.384], [8.356, 8.798, 11.348], [9.036, 8.365, 6.453], [1.331, 7.838, 12.177], [6.899, 2.22, 7.234], [7.321, 4.629, 15.909], [2.257, 0.732, 8.62], [4.77, 5.702, 11.098], [9.002, 9.841, 10.324], [7.51, 6.721, 7.889], [4.508, 1.939, 8.023], [8.569, 0.456, 6.5], [2.484, 7.183, 14.38], [1.3, 9.421, 11.639], [5.689, 4.797, 7.415], [3.857, 6.82, 11.884], [2.621, 10.382, 6.106], [6.006, 6.187, 8.188], [9.541, 4.578, 6.51], [8.461, 1.982, 7.015], [6.656, 6.079, 16.246], [5.554, 6.115, 9.76], [0.15, 9.669, 10.509], [9.264, 9.726, 7.29], [3.045, 3.871, 12.29], [2.495, 6.829, 12.817], [1.624, 3.633, 7.116], [5.478, 8.948, 11.54], [0.75, 1.714, 13.036], [5.227, 0.574, 5.854], [3.924, 2.956, 17.307], [0.638, 4.596, 6.251], [2.153, 5.164, 12.851], [5.017, 7.252, 7.467], [1.031, 0.137, 12.722], [6.092, 3.854, 12.991], [9.304, 4.631, 8.144], [4.519, 5.859, 5.317], [5.155, 7.275, 5.84], [0.322, 10.137, 7.334], [7.128, 3.553, 17.125], [4.444, 3.473, 13.14], [6.736, 7.377, 5.456], [8.934, 4.693, 15.653], [4.384, 8.617, 5.419], [4.37, 9.854, 7.965], [2.838, 9.582, 11.17], [9.391, 3.441, 10.533], [8.62, 2.324, 11.485], [8.979, 3.137, 5.994], [4.542, 0.688, 10.239], [10.008, 3.449, 9.029], [2.006, 2.614, 12.341], [6.642, 4.115, 14.48], [3.873, 2.725, 23.162], [1.898, 4.64, 20.786], [9.116, 1.314, 22.677], [3.875, 1.353, 24.637], [2.126, 3.843, 22.86], [6.76, 5.041, 20.691], [0.374, 2.728, 23.158], [7.436, 7.612, 21.012], [6.07, 0.611, 20.605], [4.99, 4.82, 18.912], [5.622, 1.314, 22.676], [3.871, 6.612, 24.608], [1.691, 4.354, 16.354], [0.169, 5.667, 20.578], [7.198, 2.4, 20.977], [2.128, 9.1, 22.848], [5.134, 6.258, 20.502], [3.747, 4.423, 10.908], [7.374, 4.173, 24.681], [9.514, 1.349, 18.561], [3.87, 4.17, 24.683], [0.377, 7.983, 23.129], [5.622, 5.321, 24.246], [9.122, 3.84, 22.866], [8.677, 3.826, 19.553], [3.88, 9.409, 24.667], [9.127, 0.058, 24.254], [2.468, 9.387, 20.615], [5.622, 3.841, 22.87], [0.376, 4.173, 24.675], [7.376, 7.979, 23.133], [3.298, 1.559, 18.859], [0.373, 6.613, 24.6], [5.619, 6.568, 22.654], [2.244, 5.982, 19.212], [8.658, 5.749, 20.668], [5.631, 9.097, 22.851], [2.126, 6.572, 22.65], [0.343, 2.908, 21.104], [5.544, 1.888, 19.088], [7.371, 1.355, 24.638], [0.378, 9.41, 24.667], [0.376, 1.354, 24.628], [9.173, 1.978, 20.44], [3.878, 7.98, 23.13], [7.371, 6.613, 24.609], [6.597, 3.652, 19.16], [6.128, 9.757, 19.086], [8.437, 0.592, 15.714], [0.817, 8.228, 20.996], [9.118, 6.569, 22.651], [7.38, 9.41, 24.672], [1.979, 8.842, 18.698], [3.994, 0.374, 20.493], [9.842, 9.071, 19.067], [2.125, 5.321, 24.239], [2.465, 3.38, 19.36], [7.371, 2.727, 23.164], [1.408, 1.548, 17.292], [7.853, 8.675, 19.323], [9.123, 5.321, 24.241], [0.849, 7.092, 17.091], [8.032, 0.008, 20.479], [5.629, 0.059, 24.255], [2.13, 1.316, 22.675], [0.51, 7.256, 19.155], [9.126, 9.098, 22.849], [2.129, 0.059, 24.252], [3.817, 4.98, 21.252], [0.508, 10.47, 18.293], [3.122, 4.738, 17.817], [5.328, 8.451, 16.539], [1.616, 0.624, 19.821], [8.944, 9.631, 15.939], [5.214, 1.372, 14.938], [6.012, 9.667, 14.204], [7.073, 8.083, 12.913], [6.119, 7.14, 18.698], [4.093, 6.342, 16.96], [9.847, 2.517, 16.483], [6.104, 0.213, 17.0], [0.458, 5.993, 15.336], [8.952, 6.775, 19.022], [4.842, 0.128, 14.127], [0.779, 2.039, 14.6], [8.05, 9.133, 17.129], [2.963, 8.502, 16.452], [7.187, 2.913, 12.141], [2.929, 2.041, 15.576], [3.734, 0.263, 17.373], [4.524, 0.59, 12.681], [3.932, 7.987, 20.986], [3.514, 10.08, 14.664], [8.795, 8.689, 14.743]]}, "structure_after_r2SCAN": {"cell_angstrom": [10.5, 10.5, 30.0], "elements": "Si O Si Si Si O O Si O O Si O O O O O Si O Si O O O O Si O Si Si O O O O Si O O O Si Si Si O O O Si Si Si Si O Si O O O O O O Si O O Si O O O O O O O O O Si O O Si O O Hf Hf O O O O Hf O Hf O O O O O O O Hf O O O O Hf Hf O O O Hf Hf O O Hf Hf O O O Hf O O O O O O O Hf Hf O Hf O O O O O O O O Hf O Hf O Hf Hf O O Hf O Hf O Hf O Hf Hf O O P O O La O O La La La O P O O La O La O O O O O", "tags": "0001010000011000011101010110001101000011101101101010110000110100111010112122212111221112112122221221222122112211222122111122111212112112212211111111111111111111111111", "positions_angstrom": [[4.517, 4.554, 6.308], [3.075, 4.313, 7.002], [4.161, 9.939, 6.326], [6.075, 6.512, 17.096], [8.043, 7.101, 6.391], [6.178, 5.067, 12.133], [4.951, 3.144, 5.652], [3.866, 0.668, 8.806], [1.1, 3.578, 8.668], [8.564, 9.489, 8.757], [5.426, 1.963, 6.669], [8.712, 0.735, 10.762], [9.988, 2.028, 12.592], [9.339, 2.092, 8.397], [1.422, 2.11, 6.561], [8.844, 5.83, 5.795], [1.598, 0.598, 7.142], [10.798, 9.324, 16.245], [4.531, 9.905, 11.29], [8.581, 8.609, 11.276], [9.036, 8.365, 6.453], [1.52, 7.627, 12.089], [6.899, 2.22, 7.234], [7.732, 4.17, 15.836], [2.257, 0.732, 8.62], [4.941, 5.49, 11.097], [9.17, 9.712, 10.294], [7.51, 6.721, 7.889], [4.508, 1.939, 8.023], [8.569, 0.456, 6.5], [2.688, 6.906, 14.312], [1.462, 9.212, 11.552], [5.689, 4.797, 7.415], [4.054, 6.613, 11.885], [2.621, 10.382, 6.106], [6.006, 6.187, 8.188], [9.541, 4.578, 6.51], [8.461, 1.982, 7.015], [7.18, 5.633, 16.258], [5.654, 6.02, 9.762], [0.32, 9.473, 10.406], [9.264, 9.726, 7.29], [3.249, 3.639, 12.266], [2.655, 6.61, 12.745], [1.624, 3.633, 7.116], [5.651, 8.8, 11.384], [0.958, 1.49, 13.003], [5.227, 0.574, 5.854], [4.369, 2.402, 17.273], [0.638, 4.596, 6.251], [2.32, 4.936, 12.766], [5.017, 7.252, 7.467], [1.182, -0.086, 12.643], [6.289, 3.618, 12.975], [9.304, 4.631, 8.144], [4.519, 5.859, 5.317], [5.155, 7.275, 5.84], [0.322, 10.137, 7.334], [7.564, 3.046, 17.023], [4.641, 3.262, 13.131], [6.736, 7.377, 5.456], [9.328, 4.164, 15.526], [4.384, 8.617, 5.419], [4.37, 9.854, 7.965], [2.997, 9.385, 11.072], [9.464, 3.385, 10.547], [8.816, 2.179, 11.489], [8.979, 3.137, 5.994], [4.578, 0.632, 10.225], [10.008, 3.449, 9.029], [2.23, 2.375, 12.318], [6.898, 3.828, 14.442], [4.388, 2.153, 23.087], [2.414, 4.123, 20.743], [9.631, 0.742, 22.602], [4.39, 0.78, 24.562], [2.64, 3.271, 22.785], [7.275, 4.475, 20.606], [0.889, 2.156, 23.082], [7.926, 7.039, 20.932], [6.545, 0.066, 20.524], [5.514, 4.297, 18.829], [6.136, 0.742, 22.601], [4.386, 6.04, 24.532], [2.269, 3.886, 16.286], [0.666, 5.112, 20.497], [7.701, 1.85, 20.898], [2.643, 8.527, 22.773], [5.667, 5.732, 20.436], [3.949, 4.198, 10.882], [7.888, 3.601, 24.606], [9.949, 0.728, 18.53], [4.385, 3.598, 24.607], [0.891, 7.41, 23.053], [6.136, 4.749, 24.171], [9.637, 3.268, 22.79], [9.19, 3.241, 19.423], [4.394, 8.836, 24.591], [9.641, -0.514, 24.179], [2.955, 8.836, 20.55], [6.136, 3.268, 22.795], [0.89, 3.601, 24.6], [7.891, 7.407, 23.058], [3.744, 1.023, 18.81], [0.887, 6.04, 24.525], [6.134, 5.996, 22.579], [2.745, 5.451, 19.158], [9.166, 5.184, 20.589], [6.145, 8.525, 22.776], [2.64, 6.0, 22.575], [0.836, 2.348, 21.035], [6.022, 1.354, 19.011], [7.885, 0.782, 24.563], [0.892, 8.838, 24.591], [0.89, 0.782, 24.552], [9.672, 1.403, 20.387], [4.392, 7.408, 23.055], [7.885, 6.041, 24.534], [7.091, 3.1, 19.087], [6.605, 9.249, 18.997], [8.764, 0.148, 15.707], [1.302, 7.682, 20.925], [9.632, 5.997, 22.576], [7.895, 8.837, 24.597], [2.443, 8.29, 18.632], [4.467, -0.154, 20.439], [10.31, 8.512, 18.975], [2.64, 4.749, 24.164], [2.992, 2.853, 19.347], [7.886, 2.154, 23.088], [1.79, 1.061, 17.258], [8.319, 8.141, 19.239], [9.638, 4.748, 24.166], [1.298, 6.563, 17.028], [8.493, -0.577, 20.452], [6.143, -0.514, 24.18], [2.644, 0.744, 22.6], [0.989, 6.702, 19.08], [9.64, 8.526, 22.774], [2.644, -0.514, 24.177], [4.341, 4.463, 21.178], [0.977, 9.898, 18.198], [3.66, 4.22, 17.796], [5.779, 7.956, 16.417], [2.062, 0.052, 19.752], [9.299, 9.176, 15.851], [5.504, 1.057, 14.878], [6.294, 9.395, 14.089], [7.273, 7.841, 12.769], [6.56, 6.668, 18.639], [4.577, 5.839, 16.89], [10.143, 2.006, 16.548], [6.477, -0.285, 16.905], [0.909, 5.404, 15.284], [9.426, 6.216, 18.951], [5.107, -0.165, 14.054], [1.012, 1.762, 14.575], [8.462, 8.623, 17.052], [3.394, 8.003, 16.38], [7.364, 2.686, 12.118], [3.212, 1.659, 15.538], [4.117, -0.299, 17.352], [4.707, 0.349, 12.643], [4.438, 7.445, 20.918], [3.829, 9.713, 14.617], [9.081, 8.322, 14.611]]}, "run_times": ["melt and quench of 2 cells with the learned potential PET-MAD, 64 runs (166 atoms): 2,518 to 6,995 s each on 4 vCPUs (AMD EPYC, Intel Xeon).", "r²SCAN relaxation, 128 runs (166 atoms): 120 to 967 s each on 16 vCPUs (AMD EPYC, Intel Xeon).", "HSE06 single point, 4 runs (166 atoms): 465 to 1,938 s each on 16 vCPUs (AMD EPYC, Intel Xeon)."]}